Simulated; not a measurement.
{"material": "Ruddlesden–Popper Sr₄Ti₃O₁₀ with 4 Ca for Sr in 2 formula units, in the lowest arrangement found, stress-free", "wanted": "its permittivity, soft modes and gap, as a capacitor's dielectric", "series": ["Ruddlesden–Popper Sr₄Ti₃O₁₀ with n times 1 Ca for Sr, in the lowest arrangement found, stress-free: the share changes", "Ruddlesden–Popper Sr₄Ti₃O₁₀ with 4 M for Sr in 2 formula units, in the lowest arrangement found, stress-free: M changes"], "method": "Plane-wave PAW DFT in VASP 6.6.1 (a patched build, r10), at 0 K and without spin, in a neutral periodic cell, Sr₄Ca₄Ti₆O₂₀. It has a cutoff of 600 eV, mostly the GW potentials, a correction for Pulay stress, and 16 k-points, moved a quarter of a step off Γ. The learned potential PET-MAD relaxed all 22 distinct arrangements of the added and missing atoms. It then searched for distortions from 196 shaken starts, and PBEsol relaxed its lowest 2 minima and went on from the lowest. The arrangements had two searches, of which the second and longer favoured symmetric ones, and replaced the first only if PBEsol put it 3 meV per formula unit lower. As the cell repeats, its added Ca atoms form endless sheets of sites under 4 Å apart. Each functional relaxed the atoms and the lattice itself, and went on downhill wherever a vibration at Γ was unstable, alone or with a strain, whose stiffness was taken from the learned potential. So only distortions with this cell's period were tried. Force constants are by central differences: along all 99 directions in PBEsol, and along the soft and polar ones (18 in r²SCAN+rVV10 and 19 in the LDA) in the others, with PBEsol's between the rest. Optical permittivities and Born charges are by perturbation theory, which VASP doesn't have for meta-GGAs. So each permittivity that is labelled r²SCAN+rVV10 has that functional's structure and forces, but PBEsol's optical part and Born charges on that structure. For fields of 1 MV/cm, the atoms are relaxed at fixed strain under the field's forces on their zero-field Born charges, with the symmetry that the field leaves. Gaps are on a finer mesh through Γ. A hybrid's is for the r²SCAN+rVV10 structure, as PBEsol's gap there plus the hybrid's change from it on a coarse mesh. The dielectric-dependent hybrid is PBE0 with its share of exact exchange set to 1 over PBEsol's mean optical permittivity there.", "definitions": "Permittivities are relative and at fixed strain, for one domain with classical ions at 0 K, and have no part from moving walls, hopping defects or carriers. a, b and c are the conventional axes of the ideal Ruddlesden–Popper structure, as this cell deforms them. Where it shears them, values along a, b and c are along the three perpendicular directions that lie nearest to them. A mean is a third of the trace. A numerical range is for every force constant being 0.1 eV/Å² stiffer or softer, and a permittivity is given as over a value where a direction that carries a dipole is too flat to resolve. The permittivity between two fields is the change in electric displacement over the change in field, each applied to the relaxed cell. An axis's soft mode is the lowest transverse vibration that gives at least a tenth of the ions' permittivity along it, or else the one that gives most. Where several give about a tenth, a slight change in the forces can change which that is. A negative frequency is an imaginary one. A polar distortion is one that allows a polarisation which the ions on their ideal sites wouldn't, and may be only a dopant's off-centring. Shifts are from the nearest ideal sites, less the anions' mean shift. Their polarisation has no part from the electrons, and includes that of the atoms that move around a dopant or vacancy, which isn't ferroelectricity. Space groups hold within 0.012 Å, and coordinations are Hoppe's effective ones. A cell's framework is the bonds of the cations on Ti's sites, up to 1.3 times each one's mean length. The cell counts as its phase while it keeps most of the ideal framework's bonds, gains few others, and keeps roughly its shape, so it may be tilted, distorted, or rebuilt around a dopant.", "known_errors": ["Against measurements, where the first method is judged by marks that were set beforehand. In these checks alone, a cell with any polar distortion counts as having a 1/ε of 0, since none of the measured crystals is ferroelectric.", "1/ε of titanates and KTaO₃ at room temperature, in r²SCAN+rVV10, PBEsol and the LDA: 5 values are off by a mean 46%, 61% and 32%, or with signs −43%, −61% and −12% (mark 20%). That misses. Scored again afterwards, with each polar cell's own permittivity: 5 values are off by a mean 36%, 42% and 32%, or with signs −33%, −41% and −12%.", "1/ε of rutile, titanates and BaZrO₃ under 50 K, in r²SCAN+rVV10, PBEsol and the LDA: 6 values are off by a mean 32%, 49% and 31%, or with signs −27%, −49% and −2.7% (mark 20%). That misses.", "1/ε between undoped oxides or their axes, in r²SCAN+rVV10, PBEsol and the LDA: 20 changes are off by 23%, 24% and 26% of their mean size (mark 50%); the sign is right in 20, 20 and 20 of 20 (mark 80%). That passes. Scored again afterwards, with each polar cell's own permittivity: 20 changes are off by 24%, 26% and 26% of their mean size; the sign is right in 20, 19 and 20 of 20.", "1/ε with doping or alloying, in rutile, perovskites and MgO, where Al in rutile has only a sign, in r²SCAN+rVV10, PBEsol and the LDA: 7 changes are off by 132%, 122% and 136% of their mean size (mark 50%); the sign is right in 8, 5 and 7 of 10 (mark 80%). That misses. Scored again afterwards, with each polar cell's own permittivity: 7 changes are off by 62%, 72% and 63% of their mean size; the sign is right in 8, 6 and 7 of 10.", "Whether a crystal, alloy or strained film is ferroelectric when cold, in r²SCAN+rVV10, PBEsol and the LDA: it's right in 17, 15 and 17 of 19 (mark 80%). That passes.", "SrTiO₃'s permittivity between ±1 MV/cm at room temperature, from a fit that is probably extrapolated, and which of two directions in rutile a field lowers more, in r²SCAN+rVV10, PBEsol and the LDA: 1 value is off by 39%, 54% and 17%, or with signs 39%, 54% and 17% (mark 30%); the sign is right in 1, 1 and 1 of 1 (mark 100%). That misses.", "Undoped oxides' soft modes at room temperature, in r²SCAN+rVV10, PBEsol and the LDA: 11 values are off by a mean 17%, 27% and 15%, or with signs −14%, −27% and −9% (mark 15%). That misses.", "Undoped oxides' lattice constants at room temperature, in r²SCAN+rVV10, PBEsol and the LDA: 12 values are off by a mean 0.2%, 0.3% and 1.2%, or with signs −0.2%, −0.3% and −1.2% (mark 0.5%). That passes.", "Undoped oxides' optical permittivity, which for the first method is PBEsol's on its structure, in r²SCAN+rVV10, PBEsol and the LDA: 7 values are off by a mean 15%, 16% and 15%, or with signs 15%, 16% and 15% (mark 10%). That misses.", "Undoped oxides' gaps, mostly optical ones, in HSE06, the dielectric-dependent hybrid, r²SCAN+rVV10, PBEsol and the LDA: 18 values are off by a mean 8%, 6%, 29%, 42% and 40%, or with signs −2.6%, 3.0%, −29%, −42% and −40% (mark 10%); 11 changes are off by 38%, 20%, 38%, 48% and 43% of their mean size (mark 50%); the sign is right in 10, 11, 10, 9 and 10 of 11 (mark 80%). That passes.", "A ferroelectric cell's permittivity is that of one frozen domain. So a dopant or strain that makes it more polar can lower it here, and yet raise it at room temperature, by bringing the Curie point nearer. No such permittivity has a check against measurements.", "A finer k-mesh moved a soft mode's force constant by up to 0.1 eV/Å² in rutile, anatase and SrTiO₃, which is about 3% of a permittivity of 100, and 30% of one of 1,000. Equivalent axes can differ by as much. Four cases were repeated whole on finer meshes, which moved their gaps by under 1%.", "In the first 63 repeats in Quantum ESPRESSO, with other potentials, PBEsol's 1/ε differed by a median 3%. Soft crystals differed more: KTaO₃'s permittivity was about 330 here and 2,500 there, and BaO's 109 and 75.", "A doped cell is one arrangement, and not an average over them. So the arrangement, and the cell's shape, can decide the sign of a change, and of a trend with the share.", "The learned potential slightly favours polar forms. Of the first 135 cells that were searched again from another seed, two ended lower, by 1 and 4 meV per formula unit. "], "doubts": ["Some of these results are doubtful; see the notes after them."], "static_permittivity_along_a_b_c": {"r²SCAN+rVV10": [145, 145, 38.1], "PBEsol": [128, 128, 38.7], "LDA": [90.5, 90.5, 34.6]}, "mean_static_permittivity": {"r²SCAN+rVV10": 110, "PBEsol": 98.1, "LDA": 71.9}, "principal_static_permittivities": {"r²SCAN+rVV10": [38.1, 112, 179], "PBEsol": [38.7, 115, 140], "LDA": [34.6, 80.2, 101]}, "optical_permittivity_along_a_b_c": {"PBEsol on the r²SCAN+rVV10 structure": [5.7, 5.7, 5.53], "PBEsol": [5.63, 5.63, 5.49], "LDA": [5.69, 5.69, 5.53]}, "along b (the most polarisable axis in PBEsol)": {"static_permittivity's_numerical_range": {"r²SCAN+rVV10": [132, 168], "PBEsol": [120, 137], "LDA": [86.7, 94.8]}, "permittivity_between_fields_of_±1_MV_per_cm": {"r²SCAN+rVV10": 193, "PBEsol": 112, "LDA": 88.6}, "polarisation_gained_in_each_field_uC_per_cm2": {"r²SCAN+rVV10": [25.11, 8.92], "PBEsol": [11.89, 7.84], "LDA": [8.74, 6.77]}, "energy_stored_in_each_field_J_per_cm3": {"r²SCAN+rVV10": [3.91, 3.95], "PBEsol": [6.06, 3.46], "LDA": [4.51, 3.19]}}, "soft_mode_along_a_b_c_per_cm": {"r²SCAN+rVV10": [101, 101, 193], "PBEsol": [90, 90, 189], "LDA": [115, 115, 201]}, "its_share_of_the_ions'_permittivity": {"r²SCAN+rVV10": [0.4, 0.4, 0.29], "PBEsol": [0.14, 0.14, 0.33], "LDA": [0.24, 0.24, 0.3]}, "the_cell's_lowest_and_highest_optical_vibration_per_cm": {"PBEsol": [62, 807]}, "gap_eV": {"r²SCAN+rVV10": 2.43, "PBEsol": 2.1, "LDA": 2.09, "HSE06": 3.58, "dielectric-dependent hybrid": 3.64}, "dielectric-dependent_hybrid's_share_of_exact_exchange": 0.177, "space_group": {"r²SCAN+rVV10": "Aea2, with a polar distortion", "PBEsol": "Aea2, with a polar distortion", "LDA": "Aea2, with a polar distortion"}, "a_b_c_A": {"r²SCAN+rVV10": [3.884, 3.884, 27.114], "PBEsol": [3.884, 3.884, 27.016], "LDA": [3.847, 3.847, 26.734]}, "angles_deg": {"r²SCAN+rVV10": [90.0, 90.0, 90.4], "PBEsol": [90.0, 90.0, 90.3], "LDA": [90.0, 90.0, 90.4]}, "volume_per_formula_unit_A3": {"r²SCAN+rVV10": 204.52, "PBEsol": 203.75, "LDA": 197.8}, "mean_polar_shift_of_Ti_along_a_b_c_A": {"r²SCAN+rVV10": [-0.034, -0.034, 0.0], "PBEsol": [-0.053, -0.053, 0.0], "LDA": [-0.045, -0.045, 0.0]}, "polarisation_of_the_ions'_shifts_by_formal_charges_uC_per_cm2": {"r²SCAN+rVV10": 8.7, "PBEsol": 13.6, "LDA": 12.3}, "mean_angle_at_the_anions_that_join_octahedra_deg": {"r²SCAN+rVV10": 169.1, "PBEsol": 167.1, "LDA": 166.8}, "what_explains_them_in_r²SCAN+rVV10": {"by_element": {"Ca": {"mean_bond_A": 2.445, "shortest_bond_A": 2.246, "coordination": 6.7, "largest_shift_A": 0.17, "mean_PBEsol_born_charge_along_a_b_c_e": [2.31, 2.31, 3.02]}, "Sr": {"mean_bond_A": 2.717, "shortest_bond_A": 2.561, "coordination": 11.1, "largest_shift_A": 0.04, "mean_PBEsol_born_charge_along_a_b_c_e": [2.56, 2.56, 2.24]}, "Ti": {"mean_bond_A": 1.949, "shortest_bond_A": 1.906, "coordination": 5.9, "largest_shift_A": 0.2, "mean_PBEsol_born_charge_along_a_b_c_e": [6.92, 6.92, 6.19]}, "O": {"largest_shift_A": 0.37, "mean_PBEsol_born_charge_along_a_b_c_e": [-3.05, -3.05, -2.91]}}, "framework's_bonds": {"ideal": 36, "lost": 0, "new": 0}, "valence_edge": {"over_the_mean_potential_at_the_oxygen_cores_eV": 122.06, "elements'_shares": {"O": 0.98}}, "conduction_edge": {"over_the_mean_potential_at_the_oxygen_cores_eV": 124.49, "elements'_shares": {"Ti": 0.93}}}, "changes": {"from": "Ruddlesden–Popper Sr₄Ti₃O₁₀, stress-free", "1000 over the mean static permittivity": {"r²SCAN+rVV10": 3.7, "PBEsol": 8.2, "LDA": 7.2, "methods_agree_on_the_sign": "yes"}, "the permittivity between fields of ±1 MV/cm along the most polarisable axis": {"r²SCAN+rVV10": 46.0, "PBEsol": -60.0, "LDA": -46.4, "methods_agree_on_the_sign": "no"}, "the gap, in eV": {"r²SCAN+rVV10": 0.16, "PBEsol": 0.23, "LDA": 0.21, "HSE06": 0.18, "dielectric-dependent hybrid": 0.19, "methods_agree_on_the_sign": "yes"}}, "r²SCAN+rVV10_structure": {"cell_A": [[3.87, 3.87, 0.0], [3.898, -3.898, 0.0], [-1.935, -1.935, -13.557]], "fractional_positions": {"Ca": "0.1862 0.5172 0.4084; 0.6862 0.9828 0.4084; 0.2779 0.0172 0.5916; 0.7779 0.4828 0.5916", "Sr": "0.0729 0.5012 0.1411; 0.5729 0.9988 0.1411; 0.4319 0.0012 0.8589; 0.9319 0.4988 0.8589", "Ti": "0.3470 0.4997 0.7093; 0.1378 0.9997 0.2907; 0.8470 0.0003 0.7093; 0.0023 0.0000 0.0000; 0.6378 0.5003 0.2907; 0.5023 0.5000 0.0000", "O": "0.1252 0.2399 0.7244; 0.0870 0.7364 0.6980; 0.3004 0.4440 0.5708; 0.4311 0.5367 0.8562; 0.3889 0.2636 0.3020; 0.6252 0.2601 0.7244; 0.2296 0.9440 0.4292; 0.8004 0.0560 0.5708; 0.0749 0.0367 0.1438; 0.9311 0.9633 0.8562; 0.2481 0.2500 0.9899; 0.4009 0.7601 0.2756; 0.5870 0.7636 0.6980; 0.2581 0.7500 0.0101; 0.9009 0.7399 0.2756; 0.8889 0.2364 0.3020; 0.7296 0.5560 0.4292; 0.5749 0.4633 0.1438; 0.7581 0.7500 0.0101; 0.7481 0.2500 0.9899"}}, "notes_on_the_results": {"doubts": ["In r²SCAN+rVV10 a field of 1 MV/cm seems to switch the cell to another polarisation or form, which may even lie slightly lower, so the permittivity between the fields includes that jump, and may not be reversible.", "In r²SCAN+rVV10, PBEsol and the LDA the cell is polar, so its permittivity may be a frozen ferroelectric's, and far from that at room temperature."]}, "run_times": ["a search with the learned potential PET-MAD (34 atoms): 303 s on 16 vCPUs (AMD EPYC).", "a search with the learned potential PET-MAD (34 atoms): 414 s on 32 vCPUs (AMD EPYC).", "PBEsol relaxation in VASP, 3 runs (34 atoms): 427 to 789 s each on 32 vCPUs (AMD EPYC).", "PBEsol forces on displaced atoms in VASP, 5 runs (34 atoms): 1,146 to 2,416 s each on 32 vCPUs (AMD EPYC, Intel Xeon).", "r²SCAN+rVV10 relaxation in VASP (34 atoms): 1,105 s on 32 vCPUs (AMD EPYC).", "PBEsol permittivity and Born charges by perturbation theory in VASP, 2 runs (34 atoms): 1,684 to 2,281 s each on 32 vCPUs (AMD EPYC).", "r²SCAN+rVV10 forces on displaced atoms in VASP, 5 runs (34 atoms): 884 to 1,530 s each on 32 vCPUs (AMD EPYC, Intel Xeon).", "r²SCAN+rVV10 relaxation under constant forces in VASP, 6 runs (34 atoms): 1,033 to 2,090 s each on 32 vCPUs (AMD EPYC, Intel Xeon).", "r²SCAN+rVV10 levels on a fine mesh in VASP (34 atoms): 412 s on 32 vCPUs (Intel Xeon).", "PBEsol relaxation under constant forces in VASP, 2 runs (34 atoms): 619 to 921 s each on 32 vCPUs (AMD EPYC, Intel Xeon).", "PBEsol levels on a fine mesh in VASP, 2 runs (34 atoms): 143 to 201 s each on 32 vCPUs (AMD EPYC, Intel Xeon).", "LDA relaxation in VASP (34 atoms): 402 s on 32 vCPUs (Intel Xeon).", "LDA forces on displaced atoms in VASP, 3 runs (34 atoms): 361 to 981 s each on 32 vCPUs (AMD EPYC, Intel Xeon).", "LDA permittivity and Born charges by perturbation theory in VASP (34 atoms): 1,417 s on 32 vCPUs (AMD EPYC).", "LDA relaxation under constant forces in VASP, 2 runs (34 atoms): 417 to 576 s each on 32 vCPUs (AMD EPYC, Intel Xeon).", "LDA levels on a fine mesh in VASP (34 atoms): 200 s on 32 vCPUs (Intel Xeon).", "HSE06 single point in VASP (34 atoms): 1,220 s on 32 vCPUs (Intel Xeon).", "dielectric-dependent hybrid single point in VASP (34 atoms): 1,146 s on 32 vCPUs (Intel Xeon)."]}